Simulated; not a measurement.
{"material": "amorphous SiO₂/largely crystalline HfO₂ with an oxide layer of 75% Al and 25% Ho", "family": "dipole layers between amorphous silica and largely crystalline hafnia", "design": {"dopant": "Al", "codopant": "Ho", "share": 25}, "added_cations_1e14_per_cm2": {"Al": 5.44, "Ho": 1.81}, "method": "Learned potentials made this structure. NEP89 quenched the two films, and PET-MAD relaxed them, and then, with every mass set to 25 u, melted the middle of the stack at 5000 K, held it at 3200 K for 4.5 ps, cooled it to 1400 K in 9 ps and then to 100 K, and relaxed it. r²SCAN in our DFT code at 500 eV (PAW, Γ point, dipole correction) then relaxed it for up to 12 steps, towards 0.12 eV/Å. Atoms tagged 0 stayed where the potentials put them, and those tagged 2 moved as one body. The undoped stacks' and crystalline oxides' values were calculated beforehand in our DFT code, with the same PAW files. A threshold shift is the vacuum step of a blank, which is the same stack with a layer of HfO₂, less this stack's. The learned potential is poor for open 4f shells, so it melted Y in place of Ho, and only the DFT relaxation tells the two apart. There Ho is trivalent, with its 4f electrons held in the core, so their levels are left out of the gap.", "check_against_measurements": "This method missed its check: for six elements, differences between mean shifts were 0.32 V off, where 0.25 was allowed and predicting no change gives 0.44. That supports a large change's direction, and not its size. The other quantities are unchecked. Measured with Al alone, in other stacks: +40 mV for each 10¹⁴/cm² (Suarez-Segovia et al., IEEE Electron Device Letters), and +0.12 V for 0.56 nm of its oxide (Zheng et al., IEEE Transactions on Electron Devices, 2022). No measured shift was compared for Ho.", "limits": "There is no silicon channel, gate metal or fixed charge, and the layer was put at the interface by hand. The potentials have no explicit long-range electrostatics. PET-MAD's energies favour large dipoles more than r²SCAN's do, so it probably exaggerates differences between layers. The slab's free faces can set its gap. The melt's height is fixed by an assumed volume for each oxide, which the added thickness mostly repeats.", "note": "This is one small glass. Its step scatters from glass to glass by 0.6 to 1.2 V, depending on the layer, so only the mean of many is a prediction. A state's shares are as our DFT code divides it among the atoms, and another division would give other shares.", "caution": "Some of these results are doubtful; see the notes after them.", "zero_of_the_shifts": "The blank only adds HfO₂ to HfO₂, which should shift nothing, yet its vacuum step lies 0.26 ± 0.05 V from that of the stack with no layer, for an unknown cause. So the zero of these shifts is unsure by about that much, and those from the blank were mostly more negative than the measured ones.", "threshold_shift_of_all_cells_V": {"mean": 0.084, "standard_error": 0.072, "cells": 127, "mean_from_the_stack_with_no_layer": 0.348}, "r2SCAN": {"vacuum_step_hafnia_less_silica_eV": -1.089, "slab_gap_eV": 4.224, "highest_filled_state_shares": {"Si": 0.0, "O": 0.96, "Hf": 0.02, "Ho": 0.0, "Al": 0.02}, "lowest_empty_state_shares": {"Si": 0.0, "O": 0.39, "Hf": 0.6, "Ho": 0.0, "Al": 0.0}, "threshold_shift_V": 0.237, "largest_force_left_eV_per_angstrom": 0.066, "dopants": {"Al": {"effective_coordination_number": 4.05, "oxygen_bond_angstrom": 1.771, "share_of_its_oxygens_on_Si": 0.48, "share_of_its_oxygens_on_Hf": 0.52}, "Ho": {"effective_coordination_number": 5.06, "oxygen_bond_angstrom": 2.224, "share_of_its_oxygens_on_Si": 0.55, "share_of_its_oxygens_on_Hf": 0.45}}, "Si_O_Si_bridges": 42, "oxygens_on_one_Si": 12, "O_O_bonds": 0}, "structure_from_the_learned_potentials": {"cell_angstrom": [10.5, 10.5, 29.0], "elements": "Si O Si O O O O O O Si O O O O Si Si O Si O Si O O O O Si O Si Si O O Si O O Si Si Si O O O Si O Si O O O Si Si Si Si O O O O O O O O O O O Si Si O O Si O O Si O O O O O O O Hf Hf O O Hf O O O Hf O O Hf O Hf O O Hf O Hf O O Hf Hf O O Hf O O Hf O O O O Hf Hf Hf O O O O O Hf O Hf O O O O O O O O Hf Hf O O O Hf Hf Hf O O O O O O Hf Hf O Ho O Al O O Al Al Ho O O O Al Al O O O O O O Al", "tags": "00010100001101010001111001111001111101100101001000011001000111011110001111212111112121212121211111221211212122221112212222211211122122121222122211111111111111111111", "positions_angstrom": [[9.522, 5.212, 6.602], [1.116, 10.161, 7.812], [8.882, 2.516, 6.595], [1.324, 10.056, 11.57], [2.77, 6.05, 5.769], [5.792, 0.934, 13.241], [8.828, 3.955, 5.818], [6.67, 3.954, 9.168], [2.35, 8.626, 5.887], [1.227, 9.735, 6.223], [0.237, 8.284, 13.092], [8.212, 7.395, 13.027], [7.623, 1.512, 6.328], [4.518, 8.242, 10.305], [9.323, 7.994, 6.542], [3.294, 4.502, 9.39], [2.025, 3.406, 5.507], [4.542, 7.228, 9.052], [2.175, 1.933, 7.558], [2.665, 0.423, 11.283], [9.028, 1.351, 10.437], [0.761, 1.904, 9.607], [2.945, 1.756, 12.098], [5.944, 7.46, 8.234], [6.15, 8.318, 6.854], [3.878, 10.052, 12.049], [8.81, 6.151, 12.008], [9.776, 7.793, 9.685], [2.861, 0.419, 9.68], [8.635, 5.38, 7.97], [1.447, 2.0, 6.1], [7.12, 10.422, 11.085], [6.161, 2.293, 11.071], [9.824, 5.913, 16.067], [10.069, 2.55, 10.477], [1.151, 4.577, 11.814], [1.71, 0.561, 5.38], [4.175, 3.168, 9.649], [7.956, 4.915, 12.535], [3.375, 7.465, 6.338], [9.518, 6.581, 5.759], [6.868, 1.24, 12.105], [7.717, 8.217, 6.434], [4.281, 5.763, 9.683], [3.365, 7.484, 7.963], [2.111, 4.739, 6.483], [1.182, 8.434, 11.798], [8.258, 4.146, 8.945], [6.875, 0.624, 7.494], [3.033, 4.495, 7.779], [9.944, 7.774, 8.048], [5.273, 8.001, 12.882], [0.288, 3.092, 11.885], [5.924, 9.937, 6.946], [8.842, 2.826, 8.193], [9.272, 9.231, 10.2], [4.935, 7.755, 5.882], [0.576, 4.932, 6.982], [10.242, 9.147, 5.853], [0.732, 7.695, 10.417], [8.318, 10.483, 9.984], [5.72, 2.7, 9.595], [5.98, 1.523, 8.486], [8.778, 6.723, 10.453], [4.149, 8.427, 11.863], [9.275, 3.969, 10.202], [10.335, 6.03, 17.651], [1.67, 0.915, 8.71], [10.326, 1.927, 6.223], [8.086, 10.448, 8.339], [1.962, 4.6, 10.373], [2.66, 7.826, 12.17], [3.891, 3.568, 18.414], [1.838, 8.544, 19.733], [1.5, 4.515, 23.616], [3.833, 2.503, 16.276], [8.505, 5.96, 22.086], [8.654, 2.445, 15.546], [8.82, 6.082, 19.922], [0.078, 7.771, 19.169], [2.845, 3.999, 15.687], [1.12, 3.23, 19.438], [6.748, 2.124, 21.61], [10.222, 1.635, 19.166], [1.493, 2.071, 23.553], [4.014, 8.469, 18.366], [3.248, 3.367, 23.192], [1.342, 6.046, 19.889], [6.75, 3.374, 23.196], [6.47, 3.198, 18.896], [5.003, 9.765, 23.612], [3.005, 2.213, 19.506], [10.246, 7.367, 21.595], [3.233, 6.965, 19.459], [7.627, 9.245, 14.662], [10.017, 10.021, 14.856], [8.717, 0.538, 16.019], [2.447, 9.752, 18.16], [6.753, 10.094, 21.799], [8.505, 9.772, 23.61], [6.653, 1.162, 19.336], [3.253, 4.838, 21.8], [9.192, 3.329, 18.418], [7.318, 8.087, 19.511], [10.249, 10.093, 21.789], [7.299, 1.199, 17.403], [3.247, 2.117, 21.604], [8.293, 5.267, 16.021], [5.003, 0.708, 22.09], [10.252, 8.621, 23.178], [1.5, 0.705, 22.078], [10.241, 2.121, 21.599], [1.512, 0.684, 19.786], [8.177, 1.817, 12.826], [8.539, 0.987, 20.012], [8.501, 2.079, 23.562], [5.003, 5.956, 22.089], [10.079, 0.755, 17.424], [3.254, 8.619, 23.182], [6.763, 7.372, 21.604], [3.256, 7.365, 21.6], [3.254, 10.09, 21.792], [4.997, 4.517, 23.62], [3.016, 1.178, 17.724], [0.799, 8.749, 17.484], [1.502, 7.324, 23.548], [4.734, 1.12, 19.98], [10.232, 4.758, 19.3], [7.326, 3.303, 16.992], [8.512, 7.328, 23.561], [6.752, 4.844, 21.807], [9.076, 8.889, 19.578], [8.5, 0.712, 22.084], [1.502, 5.951, 22.082], [3.966, 7.395, 16.36], [4.995, 2.074, 23.566], [6.392, 9.694, 19.142], [5.008, 7.325, 23.559], [8.502, 4.522, 23.617], [10.251, 4.838, 21.796], [4.977, 5.908, 19.916], [6.758, 8.622, 23.188], [10.248, 3.368, 23.188], [1.503, 9.765, 23.603], [1.203, 8.677, 15.264], [5.871, 7.133, 15.384], [9.195, 8.57, 14.078], [2.489, 6.792, 15.13], [10.405, 5.632, 12.15], [5.296, 4.55, 18.772], [6.978, 6.379, 16.56], [9.115, 3.491, 13.624], [3.481, 1.23, 14.849], [2.115, 4.691, 13.056], [3.311, 6.132, 17.678], [4.098, 1.095, 13.281], [1.974, 5.109, 14.737], [5.73, 2.895, 15.973], [6.117, 5.135, 17.36], [9.776, 7.394, 15.412], [0.211, 4.926, 15.139], [7.49, 7.532, 17.681], [3.072, 9.184, 16.199], [6.618, 7.993, 13.946]]}, "structure_after_r2SCAN": {"cell_angstrom": [10.5, 10.5, 29.0], "elements": "Si O Si O O O O O O Si O O O O Si Si O Si O Si O O O O Si O Si Si O O Si O O Si Si Si O O O Si O Si O O O Si Si Si Si O O O O O O O O O O O Si Si O O Si O O Si O O O O O O O Hf Hf O O Hf O O O Hf O O Hf O Hf O O Hf O Hf O O Hf Hf O O Hf O O Hf O O O O Hf Hf Hf O O O O O Hf O Hf O O O O O O O O Hf Hf O O O Hf Hf Hf O O O O O O Hf Hf O Ho O Al O O Al Al Ho O O O Al Al O O O O O O Al", "tags": "00010100001101010001111001111001111101100101001000011001000111011110001111212111112121212121211111221211212122221112212222211211122122121222122211111111111111111111", "positions_angstrom": [[9.522, 5.212, 6.602], [1.116, 10.161, 7.812], [8.882, 2.516, 6.595], [1.449, 9.93, 11.578], [2.77, 6.05, 5.769], [5.901, 0.864, 13.218], [8.828, 3.955, 5.818], [6.67, 3.954, 9.168], [2.35, 8.626, 5.887], [1.227, 9.735, 6.223], [0.455, 8.013, 13.018], [8.394, 7.251, 12.996], [7.623, 1.512, 6.328], [4.65, 8.229, 10.301], [9.323, 7.994, 6.542], [3.319, 4.483, 9.371], [2.025, 3.406, 5.507], [4.542, 7.228, 9.052], [2.175, 1.933, 7.558], [2.744, 0.349, 11.268], [9.056, 1.318, 10.389], [0.774, 1.9, 9.598], [3.023, 1.66, 12.115], [5.944, 7.46, 8.234], [6.15, 8.318, 6.854], [4.003, 9.989, 11.998], [8.971, 6.01, 11.976], [9.866, 7.764, 9.684], [2.875, 0.403, 9.661], [8.635, 5.38, 7.97], [1.447, 2.0, 6.1], [7.169, 10.376, 11.059], [6.198, 2.256, 11.06], [10.141, 5.519, 15.921], [10.075, 2.527, 10.468], [1.258, 4.466, 11.766], [1.71, 0.561, 5.38], [4.2, 3.159, 9.648], [8.13, 4.785, 12.536], [3.375, 7.465, 6.338], [9.518, 6.581, 5.759], [6.943, 1.202, 12.068], [7.717, 8.217, 6.434], [4.271, 5.766, 9.683], [3.365, 7.484, 7.963], [2.111, 4.739, 6.483], [1.362, 8.301, 11.743], [8.258, 4.146, 8.945], [6.875, 0.624, 7.494], [3.033, 4.495, 7.779], [9.944, 7.774, 8.048], [5.467, 7.99, 12.905], [0.336, 3.022, 11.866], [5.924, 9.937, 6.946], [8.842, 2.826, 8.193], [9.346, 9.198, 10.194], [4.935, 7.755, 5.882], [0.576, 4.932, 6.982], [10.242, 9.147, 5.853], [0.863, 7.654, 10.333], [8.367, 10.436, 9.967], [5.74, 2.689, 9.6], [5.98, 1.523, 8.486], [8.913, 6.659, 10.452], [4.332, 8.377, 11.87], [9.29, 3.947, 10.193], [10.664, 5.531, 17.49], [1.67, 0.915, 8.71], [10.326, 1.927, 6.223], [8.086, 10.448, 8.339], [1.956, 4.534, 10.284], [2.854, 7.73, 12.139], [4.218, 3.067, 18.273], [2.202, 7.989, 19.618], [1.893, 3.894, 23.455], [4.095, 2.082, 16.188], [8.898, 5.339, 21.925], [8.976, 2.049, 15.444], [9.207, 5.501, 19.775], [0.443, 7.213, 19.058], [3.199, 3.6, 15.477], [1.487, 2.676, 19.29], [7.141, 1.503, 21.449], [10.579, 1.094, 19.045], [1.886, 1.45, 23.393], [4.372, 7.954, 18.23], [3.642, 2.746, 23.032], [1.739, 5.473, 19.713], [7.143, 2.753, 23.036], [6.794, 2.698, 18.77], [5.396, 9.144, 23.452], [3.371, 1.679, 19.373], [10.64, 6.746, 21.434], [3.602, 6.428, 19.304], [7.935, 9.01, 14.71], [10.388, 9.663, 14.782], [9.045, 0.134, 15.904], [2.79, 9.248, 18.064], [7.146, 9.473, 21.639], [8.899, 9.151, 23.45], [7.018, 0.629, 19.185], [3.646, 4.217, 21.64], [9.536, 2.779, 18.299], [7.678, 7.53, 19.377], [10.642, 9.472, 21.628], [7.622, 0.725, 17.265], [3.641, 1.496, 21.444], [8.621, 4.842, 15.768], [5.396, 0.087, 21.93], [10.646, 8.0, 23.018], [1.894, 0.084, 21.917], [10.635, 1.5, 21.438], [1.894, 0.126, 19.656], [8.269, 1.776, 12.746], [8.904, 0.406, 19.857], [8.894, 1.458, 23.401], [5.396, 5.335, 21.928], [10.438, 0.248, 17.309], [3.647, 7.998, 23.022], [7.156, 6.751, 21.443], [3.65, 6.744, 21.439], [3.648, 9.469, 21.631], [5.39, 3.896, 23.46], [3.339, 0.685, 17.602], [1.164, 8.226, 17.374], [1.895, 6.703, 23.388], [5.098, 0.537, 19.806], [10.609, 4.209, 19.108], [7.62, 2.808, 16.864], [8.906, 6.707, 23.4], [7.145, 4.224, 21.646], [9.436, 8.305, 19.497], [8.894, 0.091, 21.923], [1.895, 5.33, 21.921], [4.296, 6.977, 16.244], [5.389, 1.453, 23.406], [6.796, 9.149, 18.974], [5.401, 6.704, 23.398], [8.895, 3.901, 23.457], [10.645, 4.218, 21.636], [5.353, 5.364, 19.762], [7.151, 8.001, 23.028], [10.641, 2.747, 23.028], [1.897, 9.144, 23.443], [1.539, 8.289, 15.166], [6.201, 6.793, 15.28], [9.485, 8.274, 14.059], [2.786, 6.408, 15.04], [10.564, 5.545, 12.11], [5.633, 4.046, 18.59], [7.302, 5.912, 16.381], [9.262, 3.348, 13.65], [3.589, 0.81, 14.802], [2.342, 4.534, 12.899], [3.725, 5.623, 17.514], [4.205, 0.933, 13.238], [2.289, 4.744, 14.614], [6.004, 2.378, 15.879], [6.469, 4.644, 17.182], [10.092, 7.014, 15.305], [0.534, 4.537, 14.996], [7.902, 6.959, 17.557], [3.408, 8.761, 16.092], [6.861, 7.832, 13.924]]}, "notes_on_the_results": {"known_limit": "Where our DFT code holds a lanthanide's 4f shell in the core, it uses pslibrary's PAW files with an added f projector. That projector was set by agreement with VASP, so a repeat in VASP isn't wholly independent. "}, "run_times": ["melt and quench of 2 cells with the learned potential PET-MAD, 64 runs (164 atoms): 3,241 to 6,886 s each on 4 vCPUs (AMD EPYC, Intel Xeon).", "r²SCAN relaxation in our DFT code, 128 runs (164 atoms): 120 to 968 s each on 16 vCPUs (AMD EPYC, Intel Xeon).", "HSE06 single point in our DFT code, 4 runs (164 atoms): 566 to 756 s each on 16 vCPUs (AMD EPYC, Intel Xeon)."]}